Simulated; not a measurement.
{"formula": "Tm4Si2O7S3", "space_group": "I4_1/amd", "property": "Bader charges", "method": {"name": "r²SCAN, with Bader's analysis of the density", "program": "our DFT code", "known_error": "In our tests on ten compounds of lanthanides with 4f in the core, our DFT code's charge on the lanthanide was 0.03 to 0.08 e higher than VASP's, and no other element's differed by more."}, "notes": ["Sites are numbered by element in the order of the structure's list, and are given only where an element's atoms differ by 0.05 e or more.", "A Bader charge is not an oxidation state: in a salt it's usually smaller, and in an alloy it also counts how the atoms share the space.", "Our own script averages the atoms' charges, and gives any maximum of the density on a bond between two like atoms of a non-metal or metalloid to those atoms.", "The remaining notes are on the crystal's structure and ground state.", "Tm is calculated as trivalent, with its 4f electrons held in the core, so their moment and levels are left out. Its PAW file is pslibrary's, regenerated with an added f projector that was set by agreement with VASP.", "Tm's empty 4f level may really lie below the conduction band, and narrow the gap.", "The gap in r²SCAN is usually too narrow, unless a real 4f level lies inside it."], "structure": {"origin_choice": 2, "cell": {"a": 11.528, "c": 13.398}, "sites": [["Tm", "16g", 0.1725, 0.4225, 0.875], ["Tm", "16h", 0, 0.0137, 0.34], ["Si", "16h", 0, 0.1245, 0.0953], ["O", "8e", 0, 0.25, 0.1494], ["O", "16h", 0, 0.0153, 0.1734], ["O", "32i", 0.1245, 0.1086, 0.0407], ["S", "4a", 0, 0.75, 0.125], ["S", "4b", 0, 0.25, 0.375], ["S", "16f", 0.3545, 0, 0]], "relaxed_in": "r²SCAN", "starting_structure": "a measured one from the Crystallography Open Database"}, "values": {"mean_charges_e": {"Tm": 2.16, "Si": 3.32, "O": -1.61, "S": -1.33}, "charges_of_unlike_sites_e": {"O1": -1.71, "O2": -1.58, "O3": -1.6}, "mean_basin_volumes_Å3": {"Tm": 12.9, "Si": 2.7, "O": 12.7, "S": 25.5}}, "ground_state": {"method": "r²SCAN", "program": "our DFT code", "energy_above_hull_meV_per_atom": 16, "magnetic_order_without_4f_moments": "none"}, "run_times": {"this_property": ["Our DFT code, r²SCAN single point with Bader charges (64 atoms, 75 k-points): 47 s on 16 vCPUs (AMD EPYC)."]}}